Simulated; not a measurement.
{"formula": "RhPdCuZn", "space_group": "F-43m", "property": "Bader charges", "method": {"name": "r²SCAN, with Bader's analysis of the density", "program": "our DFT code", "known_error": "In our tests on over 100 crystals, our DFT code's and VASP's mean charges of an element differed by 0.01 e in the median, and by about 0.3 e at most, in perchlorates, where our DFT code's match a calculation with all the electrons."}, "notes": ["A Bader charge is not an oxidation state: in a salt it's usually smaller, and in an alloy it also counts how the atoms share the space.", "Our own script averages the atoms' charges, and gives any maximum of the density on a bond between two like atoms of a non-metal or metalloid to those atoms.", "Electrons between the atoms, as in an electride, count as an atom's unless the density has a maximum there."], "structure": {"cell": {"a": 5.966}, "sites": [["Rh", "4a", 0, 0, 0], ["Pd", "4b", 0.5, 0.5, 0.5], ["Cu", "4c", 0.25, 0.25, 0.25], ["Zn", "4d", 0.75, 0.75, 0.75]], "relaxed_in": "r²SCAN", "starting_structure": "a calculated one from the Alexandria database"}, "values": {"mean_charges_e": {"Rh": -0.35, "Pd": -0.36, "Cu": 0.22, "Zn": 0.49}, "mean_basin_volumes_Å3": {"Rh": 16.1, "Pd": 15.7, "Cu": 10.8, "Zn": 10.6}}, "ground_state": {"method": "r²SCAN", "program": "our DFT code", "energy_above_hull_meV_per_atom": 72, "magnetic_order": "none"}, "run_times": {"this_property": ["Our DFT code, r²SCAN single point with Bader charges (4 atoms, 16×16×16 k-mesh): 18 s on 4 vCPUs (AMD EPYC)."]}}